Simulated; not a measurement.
{"property": "adsorption energy", "adsorbate": "PH3", "adsorbate_name": "phosphine", "adsorbate_formula": "H3P", "surface": "bare Al(111)", "series": ["Adsorption of the hydrides of Si, P, S and Cl on bare Al(111), changing the element", "Adsorption of the hydrides of group 15 on bare Al(111), changing the element", "Adsorption of PH3 on the close-packed faces of bare metals, changing the metal"], "definition": "The energy of the slab with one adsorbate, less those of the relaxed clean slab and the free adsorbate, so that a negative one means binding. It has no zero-point, thermal or spin–orbit term.", "method": "Plane-wave PAW DFT, with a dipole correction and Gaussian smearing of 0.2 eV, extrapolated to none. r²SCAN+rVV10 relaxed the slabs at a cutoff of 570 eV with a shifted 2×2 mesh, and their energies are single points with a Γ-centred 3×3 mesh. rev-vdW-DF2, vdW-DF2 and RPBE each relaxed the lowest structure and its references again, with no search of its own (so a looser form may be lower in it) and with the slab scaled to its own lattice, at 510 eV (570 for vdW-DF2). The free adsorbate is in a box, at Γ with 0.01 eV of smearing. The DFT code's cutoffs are the middle of a smooth edge, and its single points have its search for lower electronic states. The slab's runs have no spin.", "slab": "The slab was cut from the bulk crystal, with 4 atomic layers. The lowest 2 are held at the bulk's places. Its cell has 64 Al, and one adsorbate on one side, which is 0.91 per nm².", "search": "The learned potential PET-MAD with D3 and another learned potential proposed poses from 208 starts and 48 further moves. DFT took a few steps in 10 trials, and went on to relax 4. The search was for the whole molecule, and didn't look for its reactions, whose products may lie much lower. Starts were put in contact, so a barrier may lie between the gas and a structure here.", "known_errors": "Against 16 measured energies of NH₃ and small organic molecules on Cu, Ag, Au and Pt, r²SCAN+rVV10 failed our check. It missed them by 0.22 eV on average (31% of their mean), always binding too strongly, and changes between like cases by 0.22 eV (42%). The other methods' errors in the energies were 11% in rev-vdW-DF2, 34% in vdW-DF2 and 55% in RPBE (4 cases). None of those adsorbates had P. Against the RPA on its own structures, on Cu, Ru, Mo and TiN, r²SCAN+rVV10 bound molecules more strongly by 0.42 eV on average (44%, in 38 cases), and atoms and radicals by 0.45 eV (12%, in 17). rev-vdW-DF2 did so by 21% and 13%. In 70 random cases, two searches that were at least as thorough as this one differed by over 0.05 eV in five (by up to 1.2 eV, or about 50%), and in a sixth only one of them found a minimum with the molecule whole. So a lower structure is missed in a few per cent or more. In 25 cases, 1.3 to 2 times the area moved the energy by 0.02 eV on average (1%), and 0.19 at most. On ten metallic faces two more held layers moved CO's and O's energies by 0.06 eV on average (2%), and by 0.13 at most.", "adsorption_energy_eV": {"r²SCAN+rVV10": -0.45, "rev-vdW-DF2": -0.4, "vdW-DF2": -0.2, "RPBE": -0.07}, "agreement": "The 4 functionals agree on the sign. They span 0.38 eV, or 84% of r²SCAN+rVV10's value.", "in_r²SCAN+rVV10": {"geometry": {"about": "A bond here is a distance within 0.4 Å of the sum of two covalent radii, or 0.3 Å with H.", "binding": "Its P is bonded to 1 Al of the surface.", "bonds_to_the_surface": {"adsorbate P (which had bonds to 3 H) to surface Al": {"ang": [2.52], "bond_index_ICOBI": [0.54]}}, "height_of_its_lowest_P_over_the_outermost_Al_ang": 2.63, "its_most_changed_bonds_free_and_adsorbed_ang": {"P–H": [[1.419, 1.414], [1.419, 1.414], [1.419, 1.415]]}, "angles_free_and_adsorbed_deg": {"at its bonded P": [[92.8, 92.8, 92.8], [98.3, 98.3, 98.4]]}, "largest_move_in_the_slab_but_for_H_ang": {"Al": 0.1}, "shortest_distance_to_its_periodic_images_ang": 9.14}, "parts_of_the_energy_eV": {"straining_the_slab": 0.02, "straining_the_adsorbate": 0.05, "joining_the_two_in_those_shapes": -0.52}, "rVV10's_term_within_the_whole_eV": -0.15, "bader_charges_e": {"warning": "Some basins in these runs were ill defined or lay off the nuclei, so these charges are less sure than usual.", "net_on_the_adsorbate's_atoms": -0.13, "at_its_closest_bonds_before_and_after": {"adsorbate P (which had bonds to 3 H)": [1.52, 1.37], "surface Al": [0.01, 0.44]}}, "dipole_of_the_free_adsorbate_debye": 0.64, "work_function_clean_and_covered_eV": [4.17, 3.55], "vibrations": {"about": "Harmonic and unscaled. The slab is fixed but for atoms bonded to the adsorbate (unless 6.5 or more times as heavy as their partner), so some modes are partly the slab's. The zero-point change is with all of it fixed. The adsorbed list has only modes with over 12% of their kinetic energy on the adsorbate, so it may lack the Al–P stretching against the surface, in which mostly the slab's lighter atom moves. Modes against the surface are rough, and those under 100 cm⁻¹ aren't listed.", "free_per_cm": [2404, 2403, 2392, 1132, 1132, 1000], "adsorbed_per_cm": [2411, 2406, 2393, 1082, 1081, 959, 346, 344, 244, 104], "change_of_zero_point_energy_on_adsorption_eV": 0.06}, "structure": {"about": "In Å, from the slab's nearest atom, with z along the outward normal.", "cell_ang": [[11.281, 0.0, 0.0], [-5.641, 9.77, 0.0], [0.0, 0.0, 24.0]], "adsorbate": ["P 0.01 -0.01 2.52", "H 0.03 -1.24 3.21", "H 1.08 0.62 3.21", "H -1.06 0.60 3.22"], "nearest_atoms_of_the_slab": ["Al 0.00 0.00 0.00", "Al 1.42 -2.45 -0.11", "Al 2.83 -0.01 -0.11", "Al -2.83 0.00 -0.12", "Al 1.41 2.45 -0.14", "Al -1.42 2.45 -0.12", "Al -1.42 -2.45 -0.14", "Al 4.24 2.44 -0.09", "Al 0.00 -4.89 -0.09", "Al -4.23 2.44 -0.09"]}}, "as_the_other_functionals_relaxed_it": {"rev-vdW-DF2": {"lattice_longer_by_percent": 1.3, "bond_from_its_P_to_Al_ang": 2.56}, "vdW-DF2": {"lattice_longer_by_percent": 2.6, "binding": "No atom of it is within bonding distance of the surface, and it has no ordinary hydrogen bond.", "distance_from_its_P_to_Al_ang": 3.8}, "RPBE": {"lattice_longer_by_percent": 1.9, "bond_from_its_P_to_Al_ang": 2.65}}, "orbital_levels_from_the_vacuum_eV": {"about": "An empty level within 1.2 eV of the vacuum is left out.", "r²SCAN+rVV10": {"free_adsorbate": {"highest_filled": -6.95}}}, "runs_below": "They are those on the slab with its adsorbate, and any that ran out of memory. The references' had like inputs, and are left out with their warnings. The first steps were stopped after six on purpose, which the DFT code can call a failure.", "run_times": ["relaxations with a learned potential, and not DFT (68 atoms): 15 s on one shared H100.", "search for poses with the learned potential PET-MAD-S 1.6.0 and D3 (68 atoms): 562 s on 16 vCPUs (Intel Xeon).", "r²SCAN+rVV10 first steps from several poses in the DFT code, 3 runs (68 atoms): 134 to 178 s each on 8 vCPUs (AMD EPYC).", "r²SCAN+rVV10 relaxation, 4 runs (68 atoms): 43 to 78 s each on 8 vCPUs (AMD EPYC, Intel Xeon).", "r²SCAN+rVV10 forces at displaced structures, for vibrations, in the DFT code (68 atoms): 408 s on 8 vCPUs (AMD EPYC).", "r²SCAN+rVV10 single point (68 atoms): 136 s on 8 vCPUs (AMD EPYC).", "rev-vdW-DF2 relaxation (68 atoms): 29 s on 8 vCPUs (AMD EPYC).", "rev-vdW-DF2 single point (68 atoms): 25 s on 8 vCPUs (AMD EPYC).", "vdW-DF2 relaxation (68 atoms): 158 s on 8 vCPUs (AMD EPYC).", "vdW-DF2 single point (68 atoms): 30 s on 8 vCPUs (AMD EPYC).", "RPBE relaxation (68 atoms): 29 s on 8 vCPUs (AMD EPYC).", "RPBE single point (68 atoms): 18 s on 8 vCPUs (AMD EPYC)."]}